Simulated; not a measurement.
{"formula": "Zn3BeSe4", "space_group": "I-42m", "property": "point defect", "of": {"defect": "Li on Zn's site", "site": ["Zn", "2a", 0, 0, 0]}, "method": {"name": "r²SCAN supercell at one k-point, searched from several starting structures in PBEsol, corrected for its size, and set against HSE06's band edges", "program": "VASP 6.6.1, with our DFT code for the band edges and the permittivity, and pydefect 0.10.1 for the correction", "known_error": "Twenty-four acceptors' levels were 0.26 eV from measured ones on average, and mostly too deep; formation energies were 0.5 eV off for Schottky and Frenkel pairs, nearly all in halides, and a like calculation of neutral oxygen vacancies was 0.8 eV off."}, "notes": ["Charges from +1 to −1 were calculated, in a supercell of 48 atoms whose images lie 10.4 Å apart. There, at one mean-value k-point, away from Γ, VASP relaxed nine defect structures with PBEsol, and then, with r²SCAN, the best at each charge that the defect held. A relaxation stops, often at its first step in the second functional, once it is predicted to gain under 4 meV more in the first or 8 meV in the second, and that gain is counted. One that runs out of steps may have up to 50 meV left. The size correction (after Kumagai and Oba) uses a static permittivity of 9.0 to 9.1 by axis. Of two sites it is on the one that is lowest at a charge of −1, by 0.10 eV in PBEsol. Its other charges were started only there, and on another site its levels may differ.", "The remaining notes are on the crystal's structure and ground state.", "The gap in r²SCAN is typically 20 to 30% too narrow, by our tests."], "caution": "Some of these results are doubtful; see the notes after them.", "structure": {"cell": {"a": 5.542, "c": 11.049}, "sites": [["Zn", "2a", 0, 0, 0], ["Zn", "4d", 0, 0.5, 0.25], ["Be", "2b", 0, 0, 0.5], ["Se", "8i", 0.2342, 0.2342, 0.3815]], "relaxed_in": "r²SCAN", "starting_structure": "a calculated one from the Alexandria database"}, "values": {"host_band_gap_eV": 2.98, "stable_charges": [0, -1], "transition_levels": [{"charges": "0/-1", "above_valence_band_eV": 0.09, "below_conduction_band_eV": 2.89, "kind": "shallow acceptor"}], "formation_energy_with_fermi_level_at_valence_band_top_eV": {"0": 1.08, "-1": 1.17}, "formation_energy_with_fermi_level_in_mid_gap_eV": -0.32, "growth_for_these_energies": {"favours_the_defect": "most", "chemical_potentials_from_elements_at_0_K_eV": {"Li": -2.14, "Zn": -1.7}, "in_equilibrium_with": ["the phases into which the crystal would decompose, in its place", "elemental Se", "solid ZnSe from the Materials Project", "solid Li₂Se from the Materials Project"]}}, "ground_state": {"method": "r²SCAN", "program": "our DFT code", "energy_above_hull_meV_per_atom": 10, "magnetic_order": "none"}, "notes_on_the_results": {"notes": ["Aligned by the mean electrostatic potential, HSE06's valence-band top lies 0.33 eV below r²SCAN's, and its conduction-band bottom 0.18 eV above r²SCAN's, whose gap is 2.47 eV with the supercell's settings. Unless it is said below, a deep level stays put while those edges move, so its depth changes by that edge's shift.", "The level (0/−1) is shallow: no deeper state of its hole was found by a search that began in PBEsol, and a hydrogen-like model with a calculated band mass of 0.56 free-electron masses binds it by roughly 0.092 eV.", "At a charge of −1, it has 4 Se at 2.49 Å, where Zn had 4 Se at 2.46 Å.", "These energies put the crystal 10 meV per atom above its competing phases of other formulas, which is within the functional's error, so it is taken as level with them, which narrows the chemical potentials' range or fixes them.", "With the Fermi level less than 1.80 eV below the conduction-band bottom its energy is below zero, so it would form until it had pushed the Fermi level back.", "Only the nearest neighbours are listed, so longer bonds may be left out. HSE06 often makes so wide a gap too narrow, by a few tenths of an eV or, in the widest, by over 2 eV, so levels may lie further from one edge or both than is given, and one just inside the true gap may be missed. The edges' error also passes into the formation energies of charged states, and of those with a shallow or localised carrier."]}, "run_times": {"this_property": ["Our DFT code, r²SCAN single point (8 atoms, 75 k-points): 7 s on 4 vCPUs (AMD EPYC).", "Our DFT code, HSE06 single point (8 atoms, 75 k-points): 23 s on 16 vCPUs (AMD EPYC).", "Our DFT code, r²SCAN single point with band energies (8 atoms, 147 k-points, bands at 4 k-points): 8 s on 4 vCPUs (AMD EPYC).", "Our DFT code, r²SCAN DFPT Γ-point phonons, permittivity and Born charges with their ground state (8 atoms, 5×5×5 k-mesh, further k-points of its own for the field's response): 26 s on 16 vCPUs (AMD EPYC).", "pydefect, finite-size charge corrections, 8 runs: 2 to 3 s each on 4 vCPUs (AMD EPYC), summing to 18 s.", "Its runs, timed or not, include those on the perfect crystal, and any on an element, but not those behind its hull of competing phases."]}}